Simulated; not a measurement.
{"formula": "WMoO6", "space_group": "Amm2", "property": "surface energy and band edges", "of": {"face": "(0 1 0)", "termination": "half a plane of O, with WMoO2 at 1.35 Å beneath it as cut"}, "method": {"name": "r²SCAN on a slab, with HSE06 for the band edges that are marked so", "program": "dft", "known_error": "In our tests on ten faces, ionisation energies were on average 0.4 eV off in HSE06 and 0.8 in r²SCAN, and up to 1.1 and 1.7 too low (MgO), and seven faces' affinities 0.3 and 0.4 eV off on average, and up to 0.9 and 1.2; the surface energy is untested."}, "notes": ["The cut leaves half of one plane on each side, and a face that ends in a whole plane can have very different values.", "The cut breaks 4.9 Mo–O (2.21 Å) and 4.9 W–O (2.16 Å) bonds per nm², for the two new faces together.", "The slab is bare and stoichiometric. A learned potential (PET-OMat) chose its cut and starting positions, from which r²SCAN relaxed it, with its middle held. A reconstruction may have been missed.", "The values leave out spin–orbit coupling.", "The remaining notes are on the crystal's structure and ground state.", "The gap in r²SCAN is typically 20 to 30% too narrow, by our tests."], "caution": "Some of these results are doubtful; see the notes after them.", "values": {"surface_energy_J_per_m2": 0.63, "ionisation_energy_eV": 8.03, "electron_affinity_eV": 6.18, "ionisation_energy_hse06_eV": 8.75, "electron_affinity_hse06_eV": 6.01, "gap_at_face_eV": 1.85, "tensile_surface_stress_averaged_over_directions_N_per_m": 1.0, "outer_atoms_move_out_from_slab_middle_A": {"O": -0.05}}, "structure": {"cell": {"a": 7.364, "b": 5.512, "c": 5.559}, "sites": [["W", "2a", 0, 0, 0], ["Mo", "2b", 0.5, 0, 0.1482], ["O", "4c", 0.2509, 0, 0.0693], ["O", "4d", 0, 0.2455, 0.7965], ["O", "4e", 0.5, 0.2443, 0.3425]], "relaxed_in": "r²SCAN", "starting_structure": "a calculated one from the Materials Project", "slab": {"atoms": 48, "thickness_A": 16.5, "surface_cell": {"a": 5.56, "b": 7.36, "gamma": 90.0}}}, "ground_state": {"method": "r²SCAN", "program": "dft", "energy_above_hull_meV_per_atom": 7, "magnetic_order": "none"}, "notes_on_the_results": {"notes": ["The surface stress isn't converged with thickness: a thinner slab gives 0.8 N/m."]}, "run_times": {"this_property": ["The learned potential PET-OMat, first guess at the structure, which DFT may not use (8 atoms): 8 s on 4 vCPUs (AMD EPYC).", "The learned potential PET-OMat, screening and relaxations of candidate slabs, 5 runs (at most 128 atoms): from 88 s (1 face) to 10 min (12 faces) on 16 vCPUs (AMD EPYC), summing to 21 min.", "r²SCAN single point, 10 runs: from 20 s (8 atoms, 1,904 k-points) to 5.8 min (96 atoms, 49 k-points, cell with vacuum) on 16 vCPUs (AMD EPYC), summing to 12 min.", "r²SCAN single point, 9 runs: from 11 s (8 atoms, 126 k-points) to 50 s (32 atoms, 16 k-points, cell with vacuum) on 4 vCPUs (AMD EPYC), summing to 3.6 min.", "r²SCAN relaxation in a fixed cell, 5 runs (cell with vacuum): from 20 s (48 atoms, 9 k-points, 9 steps) to 36 s (48 atoms, 9 k-points, 8 steps) on 16 vCPUs (AMD EPYC), summing to 2.5 min.", "r²SCAN single point with band energies, 2 runs (48 atoms, cell with vacuum): 35 s (12 k-points, bands at 22 k-points) and 65 s (16 k-points, bands at 28 k-points) on 16 vCPUs (AMD EPYC).", "r²SCAN single point with band energies, 2 runs (8 atoms, bands at 1 k-point): 7 s (64 k-points) and 8 s (72 k-points) on 4 vCPUs (AMD EPYC).", "HSE06 single point with band energies (8 atoms, 72 k-points, bands at 2 k-points): 11 s on 16 vCPUs (AMD EPYC).", "HSE06 single point, 2 runs (32 atoms, cell with vacuum): 4.0 min (6 k-points) and 4.7 min (9 k-points) on 16 vCPUs (AMD EPYC).", "Together these used 12 vCPU-hours.", "These runs were for 5 cuts of its faces together."]}}